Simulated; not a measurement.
{"material": "amorphous SiO₂/largely crystalline HfO₂ with an oxide layer of Ga, at 3.6×10¹⁴ cations/cm²", "family": "thinner and thicker dipole layers between amorphous silica and largely crystalline hafnia", "design": {"dopant": "Ga", "codopant": null, "share": 50, "cations": 4}, "added_cations_1e14_per_cm2": {"Ga": 3.63}, "method": "Learned potentials made this structure. NEP89 quenched the two films, and PET-MAD relaxed them, and then, with every mass set to 25 u, melted the middle of the stack at 5000 K, held it at 3200 K for 4.5 ps, cooled it to 1400 K in 9 ps and then to 100 K, and relaxed it. r²SCAN at 500 eV (PAW, Γ point, dipole correction) then relaxed it for up to 12 steps, towards 0.12 eV/Å. Atoms tagged 0 stayed where the potentials put them, and those tagged 2 moved as one body. The undoped stacks' and crystalline oxides' values were calculated beforehand in the DFT code, with the same PAW files. A threshold shift is the vacuum step of a blank, which is the same stack with a layer of HfO₂, less this stack's. The blank's layer has as many cations as this one. What HSE06 adds to the blank is taken from a blank with eight. No cell was tested for whether bonds still join the silica to the hafnia.", "check_against_measurements": "At this dose the method failed its check. With La, Al and Y, mean shifts from the blank were 0.165 V off, where predicting no shift gives 0.166, though the three came out in the measured order. From the stack with no layer, which wasn't the check's zero, they were 0.05 V off. The measured values were interpolated or scaled from other doses, and the other elements and quantities are unchecked at this one. No measured shift was compared for Ga.", "limits": "There is no silicon channel, gate metal or fixed charge, and the layer was put at the interface by hand. The potentials have no explicit long-range electrostatics. PET-MAD's energies favour large dipoles more than r²SCAN's do, so it probably exaggerates differences between layers. The slab's free faces can set its gap. The melt's height is fixed by an assumed volume for each oxide, which the added thickness mostly repeats.", "note": "This is one small glass. Its step scatters from glass to glass by 0.6 to 1.2 V, depending on the layer, so only the mean of many is a prediction. A state's shares are as the DFT code divides it among the atoms, and another division would give other shares.", "zero_of_the_shifts": "The blank only adds HfO₂ to HfO₂, which should shift nothing, yet its vacuum step lies 0.21 ± 0.05 V from that of the stack with no layer, for an unknown cause. So the zero of these shifts is unsure by about that much, and those from the blank were mostly more negative than the measured ones.", "threshold_shift_of_all_cells_V": {"mean": 0.1, "standard_error": 0.074, "cells": 126, "mean_from_the_stack_with_no_layer": 0.311}, "r2SCAN": {"vacuum_step_hafnia_less_silica_eV": -2.204, "slab_gap_eV": 4.115, "highest_filled_state_shares": {"O": 0.95, "Si": 0.0, "Hf": 0.04, "Ga": 0.0}, "lowest_empty_state_shares": {"O": 0.42, "Si": 0.0, "Hf": 0.58, "Ga": 0.0}, "threshold_shift_V": 0.497, "largest_force_left_eV_per_angstrom": 0.029, "dopants": {"Ga": {"effective_coordination_number": 3.89, "oxygen_bond_angstrom": 1.831, "share_of_its_oxygens_on_Si": 0.5, "share_of_its_oxygens_on_Hf": 0.79}}, "Si_O_Si_bridges": 42, "oxygens_on_one_Si": 12, "O_O_bonds": 0}, "structure_from_the_learned_potentials": {"cell_angstrom": [10.5, 10.5, 28.0], "elements": "O O O O O Si Si O Si Si Si Si O O O O O O Si O O O Si O Si Si O Si Si O O O O O O Si O O O O Si O O O O Si Si Si O O O Si Si Si O O O O O O O Si O O O Si O O Si Si O O Hf Hf O Hf Hf O Hf O O O O O Hf O O O O Hf O O Hf Hf Hf Hf Hf O Hf O O Hf Hf O O O O O O O O Hf O O Hf O Hf O O O O O Hf O O Hf O O O O O Hf O O O O Hf O Hf O O O Hf O O Ga O O Ga O O Ga O Ga", "tags": "1110001010101101001111000100110001011100111010110101001111011100011100002121211222111211111221211111222121112222222222212111111221222111211212221111111111", "positions_angstrom": [[7.475, 0.522, 10.03], [1.531, 7.669, 10.141], [9.615, 4.174, 16.295], [3.056, 2.138, 5.497], [9.836, 2.84, 7.79], [6.588, 8.017, 8.747], [9.743, 8.195, 11.255], [6.633, 6.939, 7.543], [2.928, 8.26, 9.604], [5.746, 5.693, 7.055], [6.915, 2.468, 13.579], [9.728, 3.36, 6.236], [9.847, 9.451, 10.244], [4.846, 5.367, 14.259], [7.892, 8.933, 8.592], [2.373, 0.412, 11.473], [4.562, 0.267, 6.664], [6.863, 2.815, 7.73], [7.122, 7.059, 11.693], [1.076, 2.693, 12.069], [7.184, 1.802, 12.146], [6.398, 7.265, 10.211], [1.737, 2.535, 6.331], [1.404, 1.349, 7.407], [3.181, 6.99, 6.91], [0.833, 6.202, 10.191], [0.522, 5.616, 8.739], [4.098, 9.515, 7.531], [10.282, 9.683, 13.502], [5.06, 0.433, 11.223], [2.936, 9.624, 8.683], [5.341, 8.984, 8.42], [10.031, 4.957, 6.361], [10.388, 0.496, 12.516], [1.696, 6.51, 6.509], [0.953, 1.201, 11.478], [3.738, 8.675, 10.945], [1.498, 7.246, 15.298], [3.284, 7.019, 8.545], [5.412, 4.876, 8.416], [4.243, 3.903, 14.121], [0.502, 1.512, 9.937], [7.732, 5.554, 11.888], [1.871, 3.975, 7.099], [2.874, 4.077, 13.251], [6.883, 3.196, 6.135], [1.421, 8.779, 15.758], [1.47, 4.174, 12.474], [3.531, 8.483, 6.408], [0.264, 4.769, 13.452], [0.426, 2.668, 5.375], [3.766, 10.101, 11.769], [5.512, 3.273, 8.53], [0.095, 1.511, 8.362], [9.905, 6.654, 10.773], [8.195, 8.274, 11.636], [1.57, 5.146, 11.168], [0.357, 9.034, 16.984], [6.562, 4.777, 6.006], [3.965, 3.195, 15.539], [0.183, 8.426, 12.533], [8.634, 10.102, 9.375], [9.449, 0.382, 8.265], [4.343, 6.039, 6.33], [8.344, 2.953, 5.528], [6.333, 1.344, 10.833], [5.725, 2.629, 10.007], [6.5, 7.438, 13.152], [0.892, 5.282, 7.201], [4.426, 1.811, 6.288], [4.299, 2.592, 7.711], [5.72, 2.302, 5.44], [7.316, 1.931, 22.195], [0.154, 7.825, 18.566], [2.064, 0.787, 22.614], [0.311, 0.626, 17.858], [3.816, 1.938, 22.194], [2.853, 9.316, 16.347], [7.286, 8.881, 18.469], [2.06, 6.041, 22.622], [0.313, 3.191, 20.616], [9.064, 8.481, 22.564], [5.841, 7.232, 18.551], [10.02, 0.998, 16.093], [3.203, 3.5, 17.296], [5.568, 0.787, 22.618], [5.39, 2.967, 13.437], [3.914, 9.862, 13.339], [8.862, 9.306, 14.196], [6.488, 2.586, 18.683], [9.842, 2.342, 18.183], [0.311, 5.716, 20.808], [3.811, 7.191, 22.192], [8.693, 2.45, 16.229], [9.064, 9.849, 21.086], [0.379, 5.6, 15.464], [7.288, 5.664, 18.113], [5.682, 4.58, 19.037], [0.205, 4.191, 18.191], [2.151, 7.362, 18.702], [9.061, 6.039, 22.625], [0.313, 1.934, 22.195], [5.565, 9.852, 21.089], [5.476, 9.932, 18.902], [5.563, 6.043, 22.622], [1.978, 10.074, 18.94], [8.542, 7.295, 18.434], [2.169, 4.512, 18.944], [7.316, 0.466, 20.797], [5.563, 3.229, 22.569], [9.064, 3.226, 22.578], [2.063, 9.855, 21.086], [2.06, 8.482, 22.558], [0.312, 8.442, 20.605], [7.314, 7.188, 22.194], [0.312, 0.469, 20.8], [9.063, 4.598, 21.103], [7.323, 3.189, 20.616], [5.56, 8.483, 22.564], [1.02, 9.758, 14.552], [3.814, 8.443, 20.606], [0.131, 6.166, 17.451], [7.568, 7.825, 14.784], [4.029, 5.575, 17.099], [7.426, 1.166, 17.576], [3.684, 0.23, 17.981], [7.372, 9.156, 16.464], [7.318, 8.438, 20.608], [3.812, 5.715, 20.809], [2.163, 1.659, 17.532], [3.817, 0.469, 20.802], [5.563, 4.603, 21.1], [2.065, 3.228, 22.57], [4.819, 0.23, 16.167], [8.944, 4.742, 19.034], [7.202, 3.674, 17.246], [0.312, 7.19, 22.192], [6.973, 6.256, 16.211], [3.878, 6.557, 18.829], [9.062, 0.782, 22.616], [9.242, 9.752, 18.924], [7.315, 5.715, 20.808], [2.06, 4.602, 21.098], [3.815, 3.191, 20.612], [7.216, 1.466, 14.873], [8.78, 5.063, 13.276], [8.105, 3.512, 14.036], [4.638, 2.077, 18.184], [5.132, 6.263, 15.756], [5.319, 8.034, 15.37], [1.547, 4.199, 16.418], [6.61, 0.303, 16.159], [9.075, 6.408, 14.55], [4.195, 9.387, 15.012]]}, "structure_after_r2SCAN": {"cell_angstrom": [10.5, 10.5, 28.0], "elements": "O O O O O Si Si O Si Si Si Si O O O O O O Si O O O Si O Si Si O Si Si O O O O O O Si O O O O Si O O O O Si Si Si O O O Si Si Si O O O O O O O Si O O O Si O O Si Si O O Hf Hf O Hf Hf O Hf O O O O O Hf O O O O Hf O O Hf Hf Hf Hf Hf O Hf O O Hf Hf O O O O O O O O Hf O O Hf O Hf O O O O O Hf O O Hf O O O O O Hf O O O O Hf O Hf O O O Hf O O Ga O O Ga O O Ga O Ga", "tags": "1110001010101101001111000100110001011100111010110101001111011100011100002121211222111211111221211111222121112222222222212111111221222111211212221111111111", "positions_angstrom": [[7.488, 0.555, 10.091], [1.499, 7.698, 10.124], [9.33, 4.621, 16.248], [3.056, 2.138, 5.497], [9.836, 2.84, 7.79], [6.588, 8.017, 8.747], [9.688, 8.26, 11.271], [6.633, 6.939, 7.543], [2.91, 8.271, 9.606], [5.746, 5.693, 7.055], [6.708, 2.766, 13.522], [9.728, 3.36, 6.236], [9.846, 9.475, 10.228], [4.62, 5.748, 14.167], [7.892, 8.933, 8.592], [2.296, 0.573, 11.386], [4.562, 0.267, 6.664], [6.863, 2.815, 7.73], [6.986, 7.221, 11.682], [0.952, 2.818, 12.147], [7.018, 1.955, 12.179], [6.295, 7.337, 10.203], [1.737, 2.535, 6.331], [1.404, 1.349, 7.407], [3.181, 6.99, 6.91], [0.774, 6.252, 10.177], [0.522, 5.616, 8.739], [4.098, 9.515, 7.531], [10.1, 9.91, 13.431], [5.018, 0.466, 11.159], [2.936, 9.624, 8.683], [5.341, 8.984, 8.42], [10.031, 4.957, 6.361], [10.234, 0.636, 12.368], [1.696, 6.51, 6.509], [0.88, 1.362, 11.453], [3.638, 8.76, 10.979], [1.241, 7.674, 15.307], [3.284, 7.019, 8.545], [5.412, 4.876, 8.416], [4.077, 4.254, 14.116], [0.45, 1.669, 9.925], [7.55, 5.714, 11.895], [1.871, 3.975, 7.099], [2.66, 4.295, 13.339], [6.883, 3.196, 6.135], [1.149, 9.204, 15.763], [1.291, 4.325, 12.518], [3.531, 8.483, 6.408], [0.068, 5.01, 13.433], [0.426, 2.668, 5.375], [3.668, 10.236, 11.711], [5.512, 3.273, 8.53], [0.095, 1.511, 8.362], [9.863, 6.718, 10.801], [8.127, 8.367, 11.589], [1.484, 5.209, 11.174], [0.05, 9.502, 16.94], [6.562, 4.777, 6.006], [3.849, 3.646, 15.592], [0.051, 8.565, 12.596], [8.615, 10.121, 9.378], [9.449, 0.382, 8.265], [4.343, 6.039, 6.33], [8.344, 2.953, 5.528], [6.301, 1.384, 10.831], [5.713, 2.665, 10.007], [6.323, 7.714, 13.084], [0.892, 5.282, 7.201], [4.426, 1.811, 6.288], [4.299, 2.592, 7.711], [5.72, 2.302, 5.44], [6.95, 2.532, 22.108], [-0.221, 8.31, 18.511], [1.698, 1.388, 22.528], [-0.029, 1.127, 17.803], [3.45, 2.538, 22.108], [2.575, 9.739, 16.359], [6.923, 9.388, 18.385], [1.694, 6.642, 22.536], [-0.053, 3.792, 20.529], [8.698, 9.081, 22.477], [5.476, 7.766, 18.449], [9.689, 1.469, 16.041], [2.911, 4.008, 17.254], [5.202, 1.388, 22.531], [5.208, 3.328, 13.384], [3.754, 10.166, 13.298], [8.662, 9.6, 14.108], [6.154, 3.084, 18.629], [9.494, 2.825, 18.146], [-0.055, 6.317, 20.721], [3.445, 7.792, 22.105], [8.364, 2.915, 16.168], [8.698, 10.449, 20.999], [0.116, 6.038, 15.407], [6.939, 6.169, 18.05], [5.304, 5.114, 18.944], [-0.138, 4.681, 18.124], [1.786, 7.898, 18.638], [8.695, 6.64, 22.538], [-0.053, 2.534, 22.108], [5.199, 10.453, 21.002], [5.135, 10.486, 18.835], [5.197, 6.644, 22.535], [1.628, 10.625, 18.878], [8.181, 7.809, 18.381], [1.847, 5.095, 18.865], [6.95, 1.066, 20.71], [5.197, 3.83, 22.482], [8.698, 3.826, 22.491], [1.697, 10.455, 20.999], [1.694, 9.083, 22.471], [-0.054, 9.043, 20.518], [6.948, 7.789, 22.108], [-0.054, 1.07, 20.713], [8.697, 5.199, 21.016], [6.957, 3.789, 20.529], [5.194, 9.084, 22.477], [0.786, 10.146, 14.518], [3.448, 9.044, 20.519], [-0.211, 6.65, 17.376], [7.313, 8.201, 14.717], [3.678, 6.1, 16.977], [7.06, 1.649, 17.533], [3.344, 0.757, 17.926], [7.071, 9.61, 16.382], [6.952, 9.038, 20.521], [3.446, 6.316, 20.722], [1.838, 2.179, 17.457], [3.451, 1.07, 20.715], [5.197, 5.204, 21.013], [1.699, 3.829, 22.483], [4.48, 0.707, 16.122], [8.61, 5.279, 18.959], [6.896, 4.165, 17.217], [-0.054, 7.791, 22.105], [6.672, 6.697, 16.143], [3.501, 7.067, 18.706], [8.696, 1.383, 22.529], [8.888, 10.293, 18.841], [6.949, 6.316, 20.721], [1.694, 5.202, 21.012], [3.449, 3.792, 20.526], [6.928, 1.829, 14.854], [8.634, 5.328, 13.264], [7.91, 3.791, 14.013], [4.302, 2.592, 18.163], [4.824, 6.708, 15.638], [5.052, 8.466, 15.259], [1.267, 4.661, 16.356], [6.27, 0.739, 16.132], [8.822, 6.747, 14.48], [3.898, 9.817, 15.008]]}, "run_times": ["melt and quench of 2 cells with the learned potential PET-MAD, 64 runs (154 atoms): 1,950 to 4,652 s each on 4 vCPUs (AMD EPYC, Intel Xeon).", "r²SCAN relaxation, 128 runs (154 atoms): 86 to 663 s each on 16 vCPUs (AMD EPYC, Intel Xeon).", "HSE06 single point, 4 runs (154 atoms): 330 to 685 s each on 16 vCPUs (AMD EPYC, Intel Xeon)."]}